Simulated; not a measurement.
{"material": "amorphous SiO₂/largely crystalline HfO₂ with an oxide layer of Sc, at 3.6×10¹⁴ cations/cm²", "family": "thinner and thicker dipole layers between amorphous silica and largely crystalline hafnia", "design": {"dopant": "Sc", "codopant": null, "share": 50, "cations": 4}, "added_cations_1e14_per_cm2": {"Sc": 3.63}, "method": "Learned potentials made this structure. NEP89 quenched the two films, and PET-MAD relaxed them, and then, with every mass set to 25 u, melted the middle of the stack at 5000 K, held it at 3200 K for 4.5 ps, cooled it to 1400 K in 9 ps and then to 100 K, and relaxed it. r²SCAN at 500 eV (PAW, Γ point, dipole correction) then relaxed it for up to 12 steps, towards 0.12 eV/Å. Atoms tagged 0 stayed where the potentials put them, and those tagged 2 moved as one body. The undoped stacks' and crystalline oxides' values were calculated beforehand in the DFT code, with the same PAW files. A threshold shift is the vacuum step of a blank, which is the same stack with a layer of HfO₂, less this stack's. The blank's layer has as many cations as this one. What HSE06 adds to the blank is taken from a blank with eight. No cell was tested for whether bonds still join the silica to the hafnia.", "check_against_measurements": "At this dose the method failed its check. With La, Al and Y, mean shifts from the blank were 0.165 V off, where predicting no shift gives 0.166, though the three came out in the measured order. From the stack with no layer, which wasn't the check's zero, they were 0.05 V off. The measured values were interpolated or scaled from other doses, and the other elements and quantities are unchecked at this one. Measured with Sc alone, in other stacks: −0.05 V for a whole film of its oxide, with fixed charge taken out (Adachi et al., ECS Transactions 11(4), 157, 2007).", "limits": "There is no silicon channel, gate metal or fixed charge, and the layer was put at the interface by hand. The potentials have no explicit long-range electrostatics. PET-MAD's energies favour large dipoles more than r²SCAN's do, so it probably exaggerates differences between layers. The slab's free faces can set its gap. The melt's height is fixed by an assumed volume for each oxide, which the added thickness mostly repeats.", "note": "This is one small glass. Its step scatters from glass to glass by 0.6 to 1.2 V, depending on the layer, so only the mean of many is a prediction. A state's shares are as the DFT code divides it among the atoms, and another division would give other shares.", "zero_of_the_shifts": "The blank only adds HfO₂ to HfO₂, which should shift nothing, yet its vacuum step lies 0.21 ± 0.05 V from that of the stack with no layer, for an unknown cause. So the zero of these shifts is unsure by about that much, and those from the blank were mostly more negative than the measured ones. This layer's mean shift is negative from the blank and positive from the stack with no layer, so the calculation doesn't show which way it moves a threshold.", "threshold_shift_of_all_cells_V": {"mean": -0.007, "standard_error": 0.067, "cells": 128, "mean_from_the_stack_with_no_layer": 0.206}, "r2SCAN": {"vacuum_step_hafnia_less_silica_eV": -0.835, "slab_gap_eV": 3.903, "highest_filled_state_shares": {"Si": 0.0, "O": 0.94, "Hf": 0.06, "Sc": 0.0}, "lowest_empty_state_shares": {"Si": 0.02, "O": 0.36, "Hf": 0.39, "Sc": 0.23}, "threshold_shift_V": -0.743, "largest_force_left_eV_per_angstrom": 0.11, "dopants": {"Sc": {"effective_coordination_number": 4.73, "oxygen_bond_angstrom": 2.055, "share_of_its_oxygens_on_Si": 0.72, "share_of_its_oxygens_on_Hf": 0.5}}, "Si_O_Si_bridges": 37, "oxygens_on_one_Si": 22, "O_O_bonds": 0}, "structure_from_the_learned_potentials": {"cell_angstrom": [10.5, 10.5, 28.0], "elements": "Si O O O O Si O Si O O O O O O O O Si O O O O Si Si O Si Si Si Si O O O O O O O O O Si O O O Si Si O O O Si O Si Si Si Si O O Si O O O O O O O Si Si O O Si Si O Si O O O O O O O Hf O O O O O O Hf Hf Hf Hf Hf Hf Hf O O Hf Hf Hf Hf Hf Hf Hf Hf Hf Hf O O O O O Hf O O O Hf O O Hf O O O O O O O O O O O O O Hf O O Hf O O O O O Hf O O O O O O O Sc Sc O Sc O Sc O O", "tags": "0000011001100101111111111000100010000001101111100111010010010100111111102211121211121211122221211111122122122111212211122212221222112222111221121111111111", "positions_angstrom": [[9.438, 1.567, 7.618], [3.667, 6.087, 7.777], [10.252, 8.343, 5.998], [7.912, 2.169, 7.771], [0.241, 3.894, 8.899], [2.959, 3.961, 15.35], [7.713, 3.731, 13.288], [0.986, 3.529, 7.526], [6.335, 0.138, 7.532], [6.82, 5.007, 11.112], [5.077, 10.483, 11.487], [3.45, 8.221, 9.301], [4.907, 9.695, 5.641], [9.165, 1.684, 13.843], [9.073, 8.654, 8.497], [2.984, 6.411, 12.233], [1.389, 6.392, 12.134], [0.067, 9.271, 16.674], [1.005, 5.688, 10.722], [3.892, 0.926, 13.607], [2.216, 3.022, 14.184], [6.15, 6.444, 10.788], [7.605, 2.098, 13.444], [0.807, 7.944, 12.182], [10.256, 5.01, 9.969], [6.342, 1.71, 7.888], [2.511, 9.424, 8.711], [1.383, 8.343, 6.201], [9.345, 7.212, 15.214], [2.467, 2.821, 7.648], [5.47, 8.047, 7.581], [5.261, 2.635, 7.071], [7.061, 1.574, 12.007], [9.355, 0.16, 6.837], [1.267, 4.969, 6.852], [10.402, 2.577, 6.762], [9.43, 6.233, 9.238], [3.481, 10.419, 6.052], [10.253, 1.352, 9.012], [1.838, 10.344, 9.808], [4.956, 6.228, 9.78], [2.72, 5.62, 6.531], [5.61, 7.429, 17.87], [9.317, 4.336, 11.144], [6.026, 1.683, 9.502], [5.784, 7.192, 12.186], [2.401, 9.12, 14.731], [7.583, 8.795, 6.252], [6.082, 9.27, 6.717], [5.688, 1.5, 11.07], [4.7, 10.168, 13.059], [8.689, 7.604, 9.64], [2.229, 6.995, 5.767], [1.365, 1.962, 11.232], [9.071, 9.065, 6.908], [2.196, 9.582, 5.482], [9.152, 9.263, 13.387], [1.453, 8.596, 7.807], [3.56, 4.339, 5.864], [7.116, 7.356, 9.837], [3.37, 10.364, 7.693], [8.987, 8.165, 11.144], [4.518, 7.212, 8.59], [3.714, 2.834, 6.551], [1.14, 9.95, 14.152], [8.286, 6.097, 13.014], [10.08, 8.994, 12.054], [8.082, 4.787, 12.096], [2.087, 7.512, 14.893], [0.656, 0.853, 10.309], [4.594, 2.6, 11.481], [3.457, 1.497, 5.621], [0.386, 9.908, 20.491], [3.891, 2.135, 20.7], [6.719, 4.047, 16.256], [0.136, 1.541, 15.943], [5.466, 0.195, 17.018], [7.39, 0.662, 22.08], [7.318, 1.979, 17.728], [7.385, 9.908, 20.493], [1.517, 4.393, 16.089], [5.21, 8.566, 18.95], [2.134, 3.39, 18.874], [5.637, 7.069, 22.511], [7.399, 4.275, 18.244], [3.889, 0.661, 22.079], [9.907, 10.352, 15.105], [7.821, 0.11, 18.359], [3.584, 9.722, 18.002], [2.138, 8.5, 20.976], [9.138, 3.253, 20.996], [9.136, 4.627, 22.465], [2.139, 1.812, 22.515], [9.095, 7.695, 17.201], [5.638, 8.499, 20.976], [0.631, 10.218, 18.431], [0.152, 2.973, 14.698], [0.568, 6.21, 15.275], [6.191, 9.181, 15.787], [3.828, 4.494, 18.439], [5.832, 2.242, 16.438], [7.387, 5.919, 22.09], [3.887, 5.919, 22.09], [7.043, 8.139, 17.447], [9.137, 7.068, 22.511], [5.636, 9.873, 22.443], [3.665, 8.923, 13.562], [2.136, 4.627, 22.464], [5.639, 3.251, 20.996], [2.315, 0.693, 18.26], [6.613, 1.765, 14.678], [5.566, 3.375, 18.839], [0.387, 5.918, 22.089], [2.986, 9.766, 16.061], [3.886, 4.659, 20.511], [0.389, 0.662, 22.079], [0.146, 6.403, 17.339], [4.706, 7.98, 16.622], [6.626, 7.298, 14.839], [0.387, 4.66, 20.509], [5.637, 4.627, 22.464], [7.388, 4.661, 20.51], [2.065, 8.697, 18.823], [0.388, 2.137, 20.7], [9.141, 9.872, 22.444], [2.136, 7.068, 22.509], [3.917, 3.272, 16.51], [3.888, 7.383, 20.694], [0.387, 7.382, 20.692], [9.138, 8.498, 20.976], [8.088, 5.898, 17.258], [9.29, 3.846, 18.774], [2.14, 3.251, 20.996], [9.139, 1.811, 22.518], [7.387, 7.382, 20.693], [7.39, 2.137, 20.701], [9.495, 0.888, 18.614], [10.287, 10.392, 11.3], [0.729, 4.78, 18.436], [5.641, 1.812, 22.518], [2.139, 9.874, 22.444], [2.454, 5.848, 18.363], [9.173, 8.821, 18.867], [3.883, 9.907, 20.491], [3.803, 5.139, 14.689], [6.092, 9.66, 13.789], [7.479, 7.927, 13.166], [2.957, 2.202, 12.413], [9.605, 4.495, 15.281], [4.142, 6.8, 13.658], [0.753, 5.527, 13.37], [7.818, 5.49, 15.228], [5.517, 5.883, 18.249], [8.085, 9.965, 16.231]]}, "structure_after_r2SCAN": {"cell_angstrom": [10.5, 10.5, 28.0], "elements": "Si O O O O Si O Si O O O O O O O O Si O O O O Si Si O Si Si Si Si O O O O O O O O O Si O O O Si Si O O O Si O Si Si Si Si O O Si O O O O O O O Si Si O O Si Si O Si O O O O O O O Hf O O O O O O Hf Hf Hf Hf Hf Hf Hf O O Hf Hf Hf Hf Hf Hf Hf Hf Hf Hf O O O O O Hf O O O Hf O O Hf O O O O O O O O O O O O O Hf O O Hf O O O O O Hf O O O O O O O Sc Sc O Sc O Sc O O", "tags": "0000011001100101111111111000100010000001101111100111010010010100111111102211121211121211122221211111122122122111212211122212221222112222111221121111111111", "positions_angstrom": [[9.438, 1.567, 7.618], [3.667, 6.087, 7.777], [10.252, 8.343, 5.998], [7.912, 2.169, 7.771], [0.241, 3.894, 8.899], [3.194, 4.089, 15.207], [7.802, 3.864, 13.258], [0.986, 3.529, 7.526], [6.335, 0.138, 7.532], [6.937, 5.043, 11.036], [5.168, 10.655, 11.356], [3.45, 8.221, 9.301], [4.907, 9.695, 5.641], [9.363, 1.863, 13.65], [9.073, 8.654, 8.497], [3.116, 6.505, 12.04], [1.527, 6.454, 11.991], [0.399, 9.478, 16.438], [1.091, 5.763, 10.59], [4.129, 1.069, 13.538], [2.466, 3.176, 14.022], [6.206, 6.456, 10.762], [7.776, 2.227, 13.363], [0.929, 7.998, 12.074], [10.312, 5.042, 9.944], [6.342, 1.71, 7.888], [2.511, 9.424, 8.711], [1.383, 8.343, 6.201], [9.711, 7.367, 15.047], [2.467, 2.821, 7.648], [5.47, 8.047, 7.581], [5.261, 2.635, 7.071], [7.19, 1.719, 11.932], [9.355, 0.16, 6.837], [1.267, 4.969, 6.852], [10.402, 2.577, 6.762], [9.43, 6.233, 9.238], [3.481, 10.419, 6.052], [10.253, 1.352, 9.012], [1.876, 10.376, 9.796], [5.019, 6.232, 9.75], [2.72, 5.62, 6.531], [5.973, 7.681, 17.645], [9.444, 4.366, 11.162], [6.062, 1.792, 9.469], [5.869, 7.2, 12.163], [2.624, 9.298, 14.528], [7.583, 8.795, 6.252], [6.082, 9.27, 6.717], [5.802, 1.671, 11.036], [4.876, 10.309, 12.926], [8.728, 7.62, 9.646], [2.229, 6.995, 5.767], [1.457, 2.042, 11.164], [9.071, 9.065, 6.908], [2.196, 9.582, 5.482], [9.308, 9.365, 13.323], [1.453, 8.596, 7.807], [3.56, 4.339, 5.864], [7.156, 7.437, 9.876], [3.37, 10.364, 7.693], [9.096, 8.229, 11.109], [4.518, 7.212, 8.59], [3.714, 2.834, 6.551], [1.38, 10.113, 13.896], [8.421, 6.218, 12.896], [10.216, 9.061, 11.996], [8.186, 4.875, 12.046], [2.343, 7.677, 14.677], [0.715, 0.919, 10.28], [4.736, 2.793, 11.449], [3.457, 1.497, 5.621], [0.786, 10.153, 20.264], [4.291, 2.379, 20.472], [7.032, 4.248, 16.076], [0.442, 1.757, 15.675], [5.776, 0.426, 16.877], [7.789, 0.907, 21.852], [7.708, 2.203, 17.55], [7.785, 10.152, 20.265], [1.752, 4.497, 15.95], [5.562, 8.797, 18.733], [2.548, 3.625, 18.669], [6.037, 7.313, 22.283], [7.797, 4.467, 18.038], [4.289, 0.905, 21.851], [10.188, 10.571, 14.915], [8.234, 0.366, 18.183], [3.956, 9.941, 17.759], [2.537, 8.744, 20.748], [9.538, 3.497, 20.768], [9.536, 4.871, 22.237], [2.539, 2.057, 22.288], [9.436, 7.898, 17.003], [6.038, 8.743, 20.748], [1.014, 10.414, 18.197], [0.37, 3.196, 14.439], [0.866, 6.346, 15.141], [6.571, 9.478, 15.597], [4.212, 4.766, 18.212], [6.122, 2.466, 16.379], [7.787, 6.163, 21.862], [4.287, 6.164, 21.862], [7.408, 8.398, 17.262], [9.537, 7.312, 22.283], [6.036, 10.118, 22.215], [3.831, 9.08, 13.326], [2.535, 4.871, 22.237], [6.039, 3.495, 20.769], [2.679, 0.909, 18.002], [6.85, 1.817, 14.619], [5.934, 3.574, 18.583], [0.787, 6.163, 21.861], [3.247, 9.926, 15.84], [4.286, 4.903, 20.283], [0.788, 0.907, 21.851], [0.468, 6.598, 17.179], [5.08, 8.25, 16.394], [7.063, 7.587, 14.751], [0.786, 4.905, 20.281], [6.037, 4.872, 22.236], [7.788, 4.905, 20.282], [2.442, 8.918, 18.599], [0.788, 2.382, 20.472], [9.54, 10.116, 22.216], [2.536, 7.313, 22.281], [4.207, 3.455, 16.335], [4.288, 7.627, 20.466], [0.787, 7.626, 20.464], [9.538, 8.742, 20.748], [8.419, 6.114, 17.095], [9.679, 4.042, 18.562], [2.54, 3.496, 20.768], [9.539, 2.055, 22.29], [7.787, 7.626, 20.465], [7.79, 2.381, 20.474], [9.913, 1.123, 18.409], [10.355, 10.474, 11.271], [1.102, 4.942, 18.197], [6.04, 2.056, 22.29], [2.539, 10.118, 22.216], [2.808, 6.061, 18.046], [9.574, 9.051, 18.648], [4.283, 10.152, 20.263], [3.974, 5.324, 14.576], [6.284, 9.778, 13.579], [7.615, 8.086, 12.966], [3.109, 2.254, 12.31], [9.851, 4.668, 15.139], [4.204, 6.954, 13.504], [0.961, 5.562, 13.241], [8.094, 5.706, 15.075], [5.862, 6.137, 18.018], [8.429, 10.243, 16.071]]}, "run_times": ["melt and quench of 2 cells with the learned potential PET-MAD, 64 runs (154 atoms): 1,883 to 4,346 s each on 4 vCPUs (AMD EPYC, Intel Xeon).", "r²SCAN relaxation, 128 runs (154 atoms): 101 to 874 s each on 16 vCPUs (AMD EPYC, Intel Xeon).", "HSE06 single point, 4 runs (154 atoms): 328 to 434 s each on 16 vCPUs (AMD EPYC)."]}